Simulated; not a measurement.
{"formula": "AuSb2As", "space_group": "Cm", "property": "Bader charges", "method": {"name": "r²SCAN, with Bader's analysis of the density", "program": "our DFT code", "known_error": "In our tests on over 100 crystals, our DFT code's and VASP's mean charges of an element differed by 0.01 e in the median, and by about 0.3 e at most, in perchlorates, where our DFT code's match a calculation with all the electrons."}, "notes": ["A Bader charge is not an oxidation state: in a salt it's usually smaller, and in an alloy it also counts how the atoms share the space.", "Our own script averages the atoms' charges, and gives any maximum of the density on a bond between two like atoms of a non-metal or metalloid to those atoms.", "Electrons between the atoms, as in an electride, count as an atom's unless the density has a maximum there.", "The values leave out spin–orbit coupling."], "structure": {"cell": {"a": 12.119, "b": 3.927, "c": 4.297, "beta": 109.66}, "sites": [["Au", "2a", 0, 0, 0], ["Sb", "2a", 0.2419, 0, 0.1929], ["Sb", "2a", 0.5073, 0, 0.5084], ["As", "2a", 0.769, 0, 0.8017]], "relaxed_in": "r²SCAN", "starting_structure": "a calculated one from the Alexandria database"}, "values": {"mean_charges_e": {"Au": -0.49, "Sb": 0.42, "As": -0.34}, "mean_basin_volumes_Å3": {"Au": 24.0, "Sb": 24.7, "As": 22.9}}, "ground_state": {"method": "r²SCAN", "program": "our DFT code", "energy_above_hull_meV_per_atom": 49, "magnetic_order": "none"}, "notes_on_the_results": {"notes": ["The remaining notes are on the crystal's structure and ground state.", "Another structure of this formula, one from Alexandria in space group Pmm2, lies 8 meV per atom below the crystal."]}, "run_times": {"this_property": ["Our DFT code, r²SCAN single point with Bader charges (4 atoms, 2,304 k-points): 24 s on 16 vCPUs (AMD EPYC)."]}}